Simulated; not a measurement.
{"material": "amorphous Zr₆₇Y₂₆Si₇ oxynitride with 36% N", "nominal_atomic_percent": {"N": 22.07, "O": 39.24, "Si": 2.71, "Y": 10.06, "Zr": 25.92}, "how_its_cells_were_made": "The learned potential PET-MAD-S 1.6 cooled 6 melts of about 100 atoms (starting temperature 3900 to 4400 K) at 87 to 290 K/ps, with its pressure corrected to DFT's, to 45% of their starting temperature, and then to 300 K in a few ps. VASP, in r²SCAN+rVV10 without spin, then relaxed each glass's atoms and volume at 0 K. Springs kept the hot anions from pairing. So fast a quench leaves more disorder than a real glass has, and the composition may really crystallise or unmix.", "cells": 6, "density": {"method": "The volume that VASP's r²SCAN+rVV10 gave after the learned potential's quench.", "known_error": "It was 4% from the measured density (root mean square) in 45 oxide glasses and dense films.", "g_per_cm3": 5.33}, "thermal_conductivity": {"method": "Calculated by the harmonic theory of Allen and Feldman, in r²SCAN+rVV10 without spin, by our plane-wave PAW DFT code. That relaxed each cell's atoms again at its volume, to 0.003 eV/Å, and found its force constants by perturbation theory, at 500 eV and Γ. They were interpolated to 4×4×4 wavevectors, with the long-ranged forces of the Born charges. A mode's diffusivity sums its couplings to the others by the heat flux, and we gave that sum's delta function a Gaussian's standard deviation of 1.1 to 1.2 meV, which is four spacings of the lower half of the modes. The modes have Bose–Einstein statistics, and the structure is frozen at every temperature. Anharmonicity, the long free paths of sound waves, any electrons' heat and a film's interfaces are left out.", "known_error": "It usually reads low, and it failed its check on films. For about 55 bulk oxide glasses at room temperature, it gave a median 0.8 of the measured value, and 0.65 to 1.1 for eight in ten. About a quarter of those were measured as diffusivities, which we multiplied by our own heat capacities. For 19 oxide and nitride films the median was 0.8 too, but that range was 0.5 to 1.6, and it predicted the changes between one laboratory's films no better than assuming none. In–Zn and In–Ga–Zn oxides read 0.45 to 0.75, and no oxide of Hf or Zr could be checked. Other temperatures are nearly unchecked, and the cold values can be much lower still, as Si₃N₄'s was at 100 K.", "numerical_tests": "In tests on three to fourteen oxide cells each, other k-points, a higher cutoff or HSE06 moved the value at 300 K by under 2%. Twice the atoms moved Al₂O₃'s by 2%, and SiO₂'s by −1 ± 8%. VASP's force constants, with our own sum, agreed within 3% in two cells.", "cautions": ["Some of these results are doubtful; see the notes after them."], "at_300_k_w_per_m_k": 0.945, "its_standard_error_over_the_cells": 0.01, "by_cell_at_300_k_w_per_m_k": {"1": 0.961, "2": 0.929, "3": 0.991, "4": 0.938, "5": 0.928, "6": 0.921}, "thermal_diffusivity_at_300_k_mm2_per_s": 0.401, "by_temperature_w_per_m_k": {"100 K": 0.477, "150 K": 0.662, "200 K": 0.792, "250 K": 0.882, "300 K": 0.945, "400 K": 1.02, "500 K": 1.06, "600 K": 1.09}, "notes_on_the_results": {"cautions": ["In cell 5, the Bragg reflections are near or over our limit for a glass, so there may be some crystalline order."]}}, "minimum_thermal_conductivity": {"method": "Cahill and Pohl's formula, for comparison, with the speeds of sound from Voigt's averages of VASP's r²SCAN+rVV10 elastic constants. For those a learned potential proposed how the ions follow a strain.", "known_error": "For about 75 oxides and nitrides, the value at 300 K was a median 1.0 times the measured one, and 0.7 to 1.6 for eight in ten. Such cells' Young's moduli average about a fifth under the measured ones, so the speeds are probably a tenth low.", "longitudinal_and_transverse_speeds_km_per_s": [5.74, 3.0], "at_300_k_w_per_m_k": 1.0, "at_high_temperature_w_per_m_k": 1.2}, "thermodynamics": {"method": "Our harmonic sums over the same r²SCAN+rVV10 modes of our DFT code, at constant volume.", "known_error": "They weren't checked against measurements. They leave out anharmonicity, expansion, the glass transition and the configurational entropy.", "heat_capacity_j_per_g_k": {"100 K": 0.177, "150 K": 0.273, "200 K": 0.347, "250 K": 0.402, "300 K": 0.441, "400 K": 0.492, "500 K": 0.521, "600 K": 0.538}, "vibrational_entropy_at_300_k_j_per_k_and_mole_of_atoms": 19.3, "zero_point_energy_mev_per_atom": 68.5}, "vibrations": {"method": "Our sums over the same harmonic r²SCAN+rVV10 modes and Allen–Feldman diffusivities of our DFT code, with the cells pooled. A participation ratio is 1 where all atoms share a mode's energy equally.", "known_error": "They weren't checked against measurements. In four cells of various glasses, VASP's wavenumbers agreed within about 5 cm⁻¹ (root mean square). So small a cell describes the lowest band poorly, and overstates a localised mode's participation ratio.", "columns": ["per cent of the modes", "their mean diffusivity in mm²/s", "per cent of the conductivity at 300 K", "their mean participation ratio at Γ", "per cent of the infrared intensity at Γ, by the Born charges of every cell"], "by_wavenumber_per_cm": {"0 to 100": [7.2, 0.73, 17.2, 0.27, 1.3], "100 to 200": [19.2, 0.499, 30.2, 0.33, 5.7], "200 to 300": [17.5, 0.386, 19.9, 0.41, 15.8], "300 to 400": [15.0, 0.305, 12.0, 0.38, 26.3], "400 to 500": [14.5, 0.303, 10.0, 0.34, 23.5], "500 to 600": [11.3, 0.291, 6.3, 0.3, 13.6], "600 to 700": [6.8, 0.285, 3.0, 0.26, 5.0], "700 to 800": [5.0, 0.184, 1.2, 0.13, 3.5], "800 to 900": [2.2, 0.08, 0.2, 0.05, 2.8], "900 to 1000": [1.0, 0.05, 0.0, 0.03, 1.9], "1000 to 1100": [0.2, 0.036, 0.0, 0.02, 0.5]}}, "dielectric_response": {"method": "Perturbation theory in r²SCAN+rVV10 by our DFT code, on a shifted 2×2×2 mesh, with the ions' part from the harmonic modes at Γ. One soft mode can dominate that part in a cell, so these are medians over every cell.", "known_error": "These weren't themselves checked against measurements. In 356 oxide cells both constants were a median 2% above those of a method in VASP, whose static constant erred by about 25% against measured oxides. That one was 1.6 to 1.8 times too high for five of nine films with much La or Zr, and only 0.4 to 0.6 of the four highest measured constants, those of Nb₂O₅, SrTa₂O₆, LaLuO₃ and a bismuth borate.", "electronic_dielectric_constant": 5.53, "static_dielectric_constant": 26.2, "mean_born_charges_e": {"N": -3.23, "O": -2.65, "Si": 3.34, "Y": 3.96, "Zr": 4.88}}, "notes_on_the_results": {"remarks": ["2 of the 6 melts showed Bragg peaks at first, and ended amorphous only when cooled again, faster."]}, "run_times": ["r²SCAN+rVV10 relaxation, perturbation theory with a field and Allen–Feldman sums in our DFT code, 6 runs (98 to 101 atoms): 526 to 683 s each on 16 vCPUs (AMD EPYC)."]}